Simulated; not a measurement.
{"formula": "Zr4MnCu3", "space_group": "P4/mmm", "property": "magnetic ground state among collinear orders", "method": {"name": "r²SCAN", "program": "dft", "known_error": "On metals of V to Ni other than oxides and halides in our tests, it told rightly whether a magnet has a net moment or is an antiferromagnet in 82 of 96, made strong magnets' net moments 14% too large on average, and gave moments to 13 of 22 that have no magnetic order. Its competing phases and elements may have used any of our builds. Put on one zero, their energies agreed within 0.13 meV per atom in nine of ten, but about one magnetic run in fifty ended in another state."}, "notes": ["The moments are spins alone, and a site's is that within a sphere whose radius is about 0.4 of its atom's shortest bond.", "A label such as Zr1 counts that element's sites, in the structure's order.", "Moments that are too large can reverse the polarisation's sign, as they do in iron.", "In our tests r²SCAN made most magnetic metals' net moments too large, a few by over half. A weak moment can be several times too large, and even a large one may not be real."], "caution": "Some of these results are doubtful; see the notes after them.", "structure": {"cell": {"a": 3.249, "c": 13.451}, "sites": [["Zr", "2g", 0, 0, 0.1321], ["Zr", "2g", 0, 0, 0.3777], ["Mn", "1c", 0.5, 0.5, 0], ["Cu", "1d", 0.5, 0.5, 0.5], ["Cu", "2h", 0.5, 0.5, 0.2556]], "relaxed_in": "r²SCAN", "starting_structure": "a calculated one from the Alexandria database"}, "values": {"magnetic_order": "ferrimagnetic", "kind_of_order_is_decided_in_this_method": true, "net_moment_μB_per_formula_unit": 0.42, "magnetisation_T": 0.035, "site_moments_μB": {"Zr1": -0.47, "Zr2": -0.39, "Mn": 3.57, "Cu1": -0.08, "Cu2": -0.08}, "spin_polarisation_at_fermi_level_percent": -6, "list_of_orders": [{"order": "parallel spins on Mn", "energy_meV_per_magnetic_atom": -31}, {"order": "parallel spins", "energy_meV_per_magnetic_atom": 0}, {"order": "spins opposed in none of the Mn–Mn pairs at 3.25 Å and all at 13.45 Å", "energy_meV_per_magnetic_atom": 3.7}, {"order": "spins opposed in half of the Mn–Mn pairs at 3.25 Å and none at 13.45 Å", "energy_meV_per_magnetic_atom": 361}, {"order": "spins opposed in all of the Mn–Mn pairs at 3.25 Å and none at 13.45 Å", "energy_meV_per_magnetic_atom": 525}]}, "ground_state": {"method": "r²SCAN", "program": "dft", "energy_above_hull_meV_per_atom": 60}, "notes_on_the_results": {"notes": ["By their coarse meshes of k-points, the list's energies can be several meV off.", "The polarisation is averaged over about 0.1 eV, and is negative since it favours the minority spin.", "The sites' moments are largely cancelled by an opposed spin that is spread over the other atoms and between them.", "This is the lowest state found from 22 collinear starts. The list's distances and energies, per Mn, are from rougher runs with fewer k-points, on one structure close to the final one. With the two compared states relaxed and with the full k-points, the best other state whose large spins aren't parallel lies 36 meV per Mn higher. The list leaves out further states, from +63 up."]}}